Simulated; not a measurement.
{"formula": "BaSrSn2Sb", "space_group": "Imm2", "property": "orbital make-up of the electronic states", "method": {"name": "r²SCAN+rVV10, with Löwdin's projections of the states", "program": "our DFT code", "known_error": "In our tests on 61 crystals, our DFT code and VASP agreed within 0.05 eV on a centre and 1 point on a share nine times in ten, but another choice of orbitals often changes a share by 10 to 60% of itself, and typically moves a centre by 0.1 eV, or by 0.3 for an early metal's d and 0.7 for a metal's p."}, "notes": ["Our DFT code projects the states on free atoms' orbitals, made orthogonal by Löwdin's method, and our own script averages over energy, so counts and shares are approximate.", "A shell's centre is the mean energy of the middle 80% of its filled states, over all its element's atoms, and its marks are the means around their 10% and 90% points. Its count includes its share of the bonds, so a formally empty shell has one too.", "Energies are from the Fermi level, and states are counted down to −17 eV. A shell may have gaps between its marks, so its centre is a mean and needn't be a level. Weight in a distant band can pull a mark far out, and the centre too.", "Densities of states are of both spins, and are converged to about 5%, except beside narrow peaks and in dips. Those at the Fermi level are averaged over about 0.1 eV, so beside a steep edge they take in its tail.", "The rest of the states lies in shells that aren't named, such as most elements' outer s, or in no orbital, as between the atoms. Most metals' empty p shells aren't projected on, so their neighbours' counts and shares take in part of that weight.", "The empty d shells of Ba and Sr are projected on for the shares, and not for the counts.", "The d shells of Ba and Sr are wide enough to take in part of the neighbours' states, so their weight at the Fermi level can be too high.", "These states are calculated without spin–orbit coupling, which would split Ba 5p, Sb 5p and Sn 5p."], "values": {"filled_shells": {"Ba 5p": {"electrons_per_atom": 6.0, "centre_eV": -13.9, "lower_mark_eV": -14.0, "upper_mark_eV": -13.6}, "Sn 5s": {"electrons_per_atom": 1.5, "centre_eV": -7.46, "lower_mark_eV": -9.7, "upper_mark_eV": -3.8}, "Sn 5p": {"electrons_per_atom": 3.2, "centre_eV": -2.42, "lower_mark_eV": null, "upper_mark_eV": -0.7}, "Sb 5s": {"electrons_per_atom": 1.8, "centre_eV": -8.89, "lower_mark_eV": -9.8, "upper_mark_eV": -5.6}, "Sb 5p": {"electrons_per_atom": 4.3, "centre_eV": -1.89, "lower_mark_eV": -4.0, "upper_mark_eV": -0.8}}, "states_at_the_fermi_level_per_eV_per_atom": 0.36, "mean_states_per_eV_per_atom_in_ranges_from_the_fermi_level": {"−1.5 to 0 eV": 0.53, "−0.3 to 0 eV": 0.28, "0 to 0.3 eV": 0.44, "0 to 1.5 eV": 0.43}, "shares_at_the_fermi_level_percent": {"Sn 5p": 35, "Sr 4d": 23, "Ba 5d": 17, "Sb 5p": 15, "Sn 5s": 5, "the rest": 5}, "states_at_the_fermi_level_per_eV_per_atom_of_its_element": {"Ba 5d": 0.31, "Sr 4d": 0.41, "Sn 5s": 0.046, "Sn 5p": 0.31, "Sb 5s": 0.006, "Sb 5p": 0.27}}, "structure": {"cell": {"a": 4.618, "b": 4.963, "c": 15.655}, "sites": [["Ba", "2a", 0, 0, 0], ["Sr", "2b", 0, 0.5, 0.2389], ["Sn", "2a", 0, 0, 0.4048], ["Sn", "2b", 0, 0.5, 0.7962], ["Sb", "2a", 0, 0, 0.5846]], "relaxed_in": "r²SCAN+rVV10", "starting_structure": "a calculated one from the Alexandria database"}, "ground_state": {"method": "r²SCAN+rVV10", "program": "our DFT code", "energy_above_hull_meV_per_atom": 106, "magnetic_order": "none"}, "notes_on_the_results": {"notes": ["Part of Sn 5p lies far down, among the s bands, which pull its lower mark down to −6.7 eV, so that isn't given as a value.", "Within 1.5 eV of the Fermi level the density of states, per eV and atom and averaged over about 0.1 eV, is highest (0.90) at −0.90 eV. It stays above half of that from −2.93 to −0.68 eV, which reaches beyond those 1.5 eV. Within 1.5 eV of the Fermi level it is lowest (0.21) at −0.45 eV."]}, "run_times": {"this_property": ["Our DFT code, r²SCAN+rVV10 single point with density of states, 2 runs (5 atoms, 8×8×8 k-mesh, 15×15×15 k-mesh for the density of states): 53 to 66 s each on 16 vCPUs.", "Of these, the runs added for the analysis of the shells (methods run: r²SCAN+rVV10) used 18 vCPU-minutes.", "Of these, the runs added for the analysis of the Fermi level (methods run: r²SCAN+rVV10) used 14 vCPU-minutes.", "A calculation may also rest on runs that weren't added for it."]}}